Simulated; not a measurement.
{"formula": "HgIn2Te4", "space_group": "I-4", "property": "formation and cohesive energy", "units": {"formation energy": "eV per atom", "cohesive energy": "eV per atom"}, "notes": ["The measured volume is a single paper's, mostly at room temperature, and other papers' can differ from it by 1 or 2%.", "These energies are for 0 K, without zero-point motion, and without spin–orbit coupling unless their method names it.", "The starting structure is a measured one from the Crystallography Open Database, with 7 atoms in the primitive cell.", "Two orderings of Hg and In have been reported. This is the one in I-4, and the one in I-42m is calculated apart.", "A method without structure_from relaxed the crystal itself. Its time sums all of its runs on this crystal, with any search of magnetic orders. A method with structure_from starts from that ground state, whose runs its time leaves out, and so does one with relaxed_again_from, which then relaxes the crystal by its own method. Runs on elements and free atoms, which many crystals share, are mostly left out too. Machines differ, so like runs' times can differ severalfold. K-points are counted before symmetry."], "calculated": {"the local density approximation": [{"method": "LDA", "program": "our DFT code", "notes": ["Its PAW files were made for PBE, and in tests two programs' LDA formation energies typically differed by 0.01 eV per atom, and by 0.02 in oxides."], "values": {"formation energy": -0.249}, "volume_above_measured_percent": -2.0, "vCPU_hours": 0.09, "longest_run": "Our DFT code, LDA relaxation (7 atoms, 75 k-points, 6 steps): 21 s on 4 vCPUs (AMD EPYC)"}], "GGAs": [{"method": "AM05", "program": "VASP 6.6.1", "values": {"formation energy": -0.282}, "volume_above_measured_percent": 4.9}, {"method": "BLYP", "program": "our DFT code", "values": {"formation energy": -0.314}, "volume_above_measured_percent": 21.5, "vCPU_hours": 0.099, "longest_run": "Our DFT code, BLYP relaxation (7 atoms, 75 k-points, 7 steps): 26 s on 4 vCPUs (AMD EPYC)"}, {"method": "PBE", "program": "VASP 6.6.1", "values": {"formation energy": -0.3}, "volume_above_measured_percent": 10.1, "notes_on_the_results": {"notes": ["Its formation energy is from simple cubic Hg (space group Pm-3m, not its usual form), tetragonal In (space group I4/mmm) and trigonal Te (space group P3_121)."]}}, {"method": "PBE", "program": "our DFT code", "values": {"formation energy": -0.301}, "volume_above_measured_percent": 10.2, "vCPU_hours": 0.08, "longest_run": "Our DFT code, PBE single point with band energies (7 atoms, 5×5×5 k-mesh, bands at 80 k-points): 17 s on 4 vCPUs (AMD EPYC)"}, {"method": "PBEsol", "program": "our DFT code", "values": {"formation energy": -0.257}, "volume_above_measured_percent": 1.7, "vCPU_hours": 0.094, "longest_run": "Our DFT code, PBEsol relaxation (7 atoms, 75 k-points, 7 steps): 24 s on 4 vCPUs (AMD EPYC)"}, {"method": "PBEsol", "program": "VASP 6.6.1", "values": {"formation energy": -0.254}, "volume_above_measured_percent": 1.9}, {"method": "revPBE", "program": "our DFT code", "values": {"formation energy": -0.304}, "volume_above_measured_percent": 15.8, "vCPU_hours": 0.11, "longest_run": "Our DFT code, revPBE relaxation (7 atoms, 75 k-points, 7 steps): 26 s on 4 vCPUs (AMD EPYC)"}, {"method": "RPBE", "program": "our DFT code", "values": {"formation energy": -0.291}, "volume_above_measured_percent": 17.9, "vCPU_hours": 0.081, "longest_run": "Our DFT code, RPBE relaxation (7 atoms, 75 k-points, 7 steps): 24 s on 4 vCPUs (AMD EPYC)", "notes_on_the_results": {"notes": ["Its formation energy is from fcc Hg (space group Fm-3m, not its usual form), tetragonal In (space group I4/mmm) and trigonal Te (space group P3_121)."]}}], "GGAs with dispersion forces": [{"method": "BEEF-vdW", "program": "VASP 6.6.1", "values": {"formation energy": -0.262}, "volume_above_measured_percent": 12.9, "notes_on_the_results": {"notes": ["Its formation energy is from fcc Hg (space group Fm-3m, not its usual form; BEEF-vdW hardly binds mercury, so this is a much expanded insulator, and not the metal), tetragonal In (space group I4/mmm) and trigonal Te (space group P3_121)."]}}, {"method": "optB86b-vdW", "program": "VASP 6.6.1", "values": {"formation energy": -0.24}, "volume_above_measured_percent": 4.5}, {"method": "optB88-vdW", "program": "VASP 6.6.1", "values": {"formation energy": -0.257}, "volume_above_measured_percent": 7.1}, {"method": "PBE+D3", "program": "our DFT code", "values": {"formation energy": -0.239}, "volume_above_measured_percent": 2.5, "vCPU_hours": 0.081, "longest_run": "Our DFT code, PBE+D3 single point with band energies (7 atoms, 5×5×5 k-mesh, bands at 80 k-points): 21 s on 4 vCPUs (AMD EPYC)", "notes_on_the_results": {"notes": ["Its formation energy is from bcc Hg (space group Im-3m; PBE+D3 puts this form 10 meV per atom lower than α-Hg), fcc In (space group Fm-3m, not its usual form) and trigonal Te (space group P3_121)."]}}, {"method": "rev-vdW-DF2", "program": "VASP 6.6.1", "values": {"formation energy": -0.244}, "volume_above_measured_percent": 5.1}, {"method": "revPBE+D3", "program": "our DFT code", "values": {"formation energy": -0.208}, "volume_above_measured_percent": 0.4, "vCPU_hours": 0.078, "longest_run": "Our DFT code, revPBE+D3 single point with band energies (7 atoms, 5×5×5 k-mesh, bands at 80 k-points): 16 s on 4 vCPUs (AMD EPYC)", "notes_on_the_results": {"notes": ["Its formation energy is from bcc Hg (space group Im-3m; revPBE+D3 puts this form 12 meV per atom lower than α-Hg), fcc In (space group Fm-3m, not its usual form) and trigonal Te (space group P3_121)."]}}, {"method": "rVV10", "program": "VASP 6.6.1", "values": {"formation energy": -0.241}, "volume_above_measured_percent": 8.8, "notes_on_the_results": {"notes": ["Its formation energy is from bcc Hg (space group Im-3m; rVV10 puts this form 18 meV per atom lower than α-Hg), fcc In (space group Fm-3m, not its usual form) and trigonal Te (space group P3_121)."]}}, {"method": "vdW-DF-cx", "program": "VASP 6.6.1", "values": {"formation energy": -0.222}, "volume_above_measured_percent": 2.4}, {"method": "vdW-DF2", "program": "VASP 6.6.1", "values": {"formation energy": -0.249}, "volume_above_measured_percent": 20.2, "notes_on_the_results": {"notes": ["Its formation energy is from fcc Hg (space group Fm-3m, not its usual form), tetragonal In (space group I4/mmm) and trigonal Te (space group P3_121)."]}}, {"method": "vdW-DF3-opt2", "program": "VASP 6.6.1", "values": {"formation energy": -0.238}, "volume_above_measured_percent": 4.2}], "meta-GGAs": [{"method": "LAK", "program": "VASP 6.6.1", "values": {"formation energy": -0.389}, "volume_above_measured_percent": 14.4, "notes_on_the_results": {"notes": ["Its formation energy is from fcc Hg (space group Fm-3m, not its usual form), tetragonal In (space group I4/mmm) and trigonal Te (space group P3_121)."]}}, {"method": "MS2", "program": "VASP 6.6.1", "values": {"formation energy": -0.285}, "volume_above_measured_percent": 4.2}, {"method": "revTPSS", "program": "VASP 6.6.1", "notes": ["In our tests this functional took one or more elements, which it isn't run on, to energies that seem too low by over 0.1 eV per atom. A compound could do the same."], "values": {"formation energy": -0.255}, "volume_above_measured_percent": 5.2}, {"method": "r²SCAN", "program": "our DFT code", "values": {"formation energy": -0.41, "cohesive energy": 2.46}, "volume_above_measured_percent": 7.2, "vCPU_hours": 0.13, "longest_run": "Our DFT code, r²SCAN relaxation (7 atoms, 75 k-points, 6 steps): 25 s on 4 vCPUs (Intel Xeon Platinum 8259CL)"}, {"method": "r²SCAN", "program": "VASP 6.6.1", "values": {"formation energy": -0.411, "cohesive energy": 2.45}, "volume_above_measured_percent": 7.2}, {"method": "r²SCAN", "program": "ABINIT 10.8.3", "values": {"formation energy": -0.408}, "volume_above_measured_percent": 7.2}, {"method": "r²SCAN+D3", "program": "our DFT code", "values": {"formation energy": -0.387}, "volume_above_measured_percent": 4.4, "vCPU_hours": 0.16, "longest_run": "Our DFT code, r²SCAN+D3 single point with band energies (7 atoms, 5×5×5 k-mesh, bands at 80 k-points): 49 s on 4 vCPUs (AMD EPYC)", "notes_on_the_results": {"notes": ["Its formation energy is from solid Hg (space group R-3m), fcc In (space group Fm-3m, not its usual form) and trigonal Te (space group P3_121)."]}}, {"method": "r²SCAN+D4", "program": "our DFT code", "values": {"formation energy": -0.395}, "volume_above_measured_percent": 5.2, "vCPU_hours": 0.17, "longest_run": "Our DFT code, r²SCAN+D4 single point with band energies (7 atoms, 5×5×5 k-mesh, bands at 80 k-points): 50 s on 4 vCPUs (AMD EPYC)", "notes_on_the_results": {"notes": ["Its formation energy is from solid Hg (space group R-3m), fcc In (space group Fm-3m, not its usual form) and trigonal Te (space group P3_121)."]}}, {"method": "r²SCAN+rVV10", "program": "our DFT code", "values": {"formation energy": -0.376, "cohesive energy": 2.67}, "volume_above_measured_percent": 3.9, "vCPU_hours": 0.18, "longest_run": "Our DFT code, r²SCAN+rVV10 relaxation (7 atoms, 75 k-points, 6 steps): 29 s on 4 vCPUs (AMD EPYC)"}, {"method": "SCAN", "program": "VASP 6.6.1", "values": {"formation energy": -0.337}, "volume_above_measured_percent": 5.0}, {"method": "r²SCAN+rVV10, corrected for spin–orbit coupling", "program": "our DFT code", "structure_from": "r²SCAN+rVV10", "spin_orbit_shift_from": {"formation energy": "r²SCAN+rVV10+SOC in our DFT code"}, "values": {"formation energy": -0.378}, "vCPU_hours": 0.098, "longest_run": "Our DFT code, r²SCAN+rVV10+SOC single point with band energies (7 atoms, 4×4×4 k-mesh, bands at 8 k-points): 14 s on 16 vCPUs (AMD EPYC)"}, {"method": "r²SCAN, corrected for spin–orbit coupling", "program": "our DFT code", "structure_from": "r²SCAN", "spin_orbit_shift_from": {"formation energy": "r²SCAN+SOC in our DFT code"}, "values": {"formation energy": -0.412}, "vCPU_hours": 0.14, "longest_run": "Our DFT code, r²SCAN+SOC single point with band energies (7 atoms, 4×4×4 k-mesh, with a search for the band edges over many further k-points): 22 s on 16 vCPUs (AMD EPYC)"}], "hybrid functionals": [{"method": "B3LYP", "program": "our DFT code", "values": {"formation energy": -0.416}, "volume_above_measured_percent": 15.7, "vCPU_hours": 0.48, "longest_run": "Our DFT code, r²SCAN single point with band energies (7 atoms, 75 k-points, bands at 80 k-points): 43 s on 4 vCPUs (AMD EPYC)"}, {"method": "HSE06", "program": "our DFT code", "values": {"formation energy": -0.421}, "volume_above_measured_percent": 7.1, "vCPU_hours": 0.45, "longest_run": "Our DFT code, HSE06 relaxation (7 atoms, 32 k-points, 4 steps): 35 s on 16 vCPUs (Intel Xeon)"}, {"method": "HSE06", "program": "VASP 6.6.1", "values": {"formation energy": -0.43}, "volume_above_measured_percent": 6.9}, {"method": "HSE06+D3", "program": "our DFT code", "values": {"formation energy": -0.349}, "volume_above_measured_percent": -1.4, "vCPU_hours": 0.5, "longest_run": "Our DFT code, HSE06+D3 relaxation (7 atoms, 32 k-points, 6 steps): 36 s on 16 vCPUs (AMD EPYC)", "notes_on_the_results": {"notes": ["Its formation energy is from solid Hg (space group R-3m), fcc In (space group Fm-3m, not its usual form) and trigonal Te (space group P3_121)."]}}, {"method": "HSEsol", "program": "our DFT code", "values": {"formation energy": -0.396}, "volume_above_measured_percent": 1.8, "vCPU_hours": 2.0, "longest_run": "Our DFT code, HSEsol relaxation (7 atoms, 32 k-points, 5 steps): 5.4 min on 16 vCPUs (Intel Xeon)"}, {"method": "PBE0", "program": "our DFT code", "values": {"formation energy": -0.438}, "volume_above_measured_percent": 6.8, "vCPU_hours": 0.63, "longest_run": "Our DFT code, PBE0 single point with band energies (7 atoms, 75 k-points, bands at 4 k-points): 61 s on 16 vCPUs (AMD EPYC)"}, {"method": "r²SCAN0", "program": "our DFT code", "values": {"formation energy": -0.507}, "volume_above_measured_percent": 5.5, "vCPU_hours": 0.59, "longest_run": "Our DFT code, r²SCAN0 relaxation (7 atoms, 32 k-points, 5 steps): 48 s on 16 vCPUs (AMD EPYC)"}, {"method": "r²SCANh", "program": "our DFT code", "values": {"formation energy": -0.45}, "volume_above_measured_percent": 6.6, "vCPU_hours": 0.65, "longest_run": "Our DFT code, r²SCANh single point with band energies (7 atoms, 75 k-points, bands at 4 k-points): 58 s on 16 vCPUs (AMD EPYC)"}, {"method": "HSE06, corrected for spin–orbit coupling", "program": "our DFT code", "structure_from": "HSE06", "spin_orbit_shift_from": {"formation energy": "r²SCAN+SOC in our DFT code"}, "values": {"formation energy": -0.424}, "vCPU_hours": 0.21, "longest_run": "Our DFT code, r²SCAN+SOC single point with band energies (7 atoms, 4×4×4 k-mesh, bands at 8 k-points): 45 s on 4 vCPUs (Intel Xeon Platinum 8259CL)"}]}, "without_a_value": [{"methods": ["r²SCAN-L in VASP"], "why": "Our set-up doesn't run it."}, {"methods": ["OFR2 in VASP"], "why": "Our set-up doesn't run it."}]}